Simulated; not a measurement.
{"material": "amorphous Ta₀.₈Hf₀.₂O₂.₄ on 4H-SiC", "family": "amorphous insulators on GaN and silicon carbide", "design": {"channel": "4H-SiC", "host": "Ta", "guest": "Hf", "share": 0.2, "nitrogen": 0}, "what": "one periodic stack of amorphous Ta₀.₈Hf₀.₂O₂.₄ and 4H-SiC(0001), with two interfaces", "formula": "Hf5Ta20C120H24O72Si120", "method": "Quenched from the melt with the learned potential PET-MAD, and partly relaxed in r²SCAN with the channel's inner planes held. The barriers use this stack's line-up, HSE06 edges for the channel, and dielectric-dependent PBE0 edges for the vibrating glass. The channel is two mirrored halves, whose backs are capped with hydrogen and face each other across a gap.", "check_against_measurements": {"summary": "Barriers for holes were compared with 18 photoemission values from three groups, mostly of simple oxides on GaN. A change of insulator within one group's values was 0.63 eV off, against 1.03 eV for predicting no change, but among the metal oxides alone it was hardly better than predicting no change. Barriers for electrons failed the same check (1.6 eV off, no better than no change), and oxynitrides, the interface's own dipole and the other properties are unchecked.", "properties": {"barrier for holes": {"bar": "missed, with an error in a change of 0.63 eV, where 0.5 was allowed and predicting no change gives 1.03", "least_change_taken_as_resolved": "0.65 eV"}}, "failed": {"barrier for electrons": "an error in a change of 1.63 eV, against a bar of 0.50 and 1.60 for predicting no change"}}, "known_limit": "Against 12 measured cases on GaN and SiC, ten of this method's conduction edges were within about 0.8 eV, as often high as low. MgO's was about 3 eV too low, and that of an oxide of Al and Ti 1.5 eV too high. So a change in the barrier for electrons between insulators was no better than predicting none.", "caveats": ["By our own rule, a cell is partly crystallised if its cations' strongest Bragg peak is over half a perfect crystal's. Glassy ones have 0.15 to 0.4 of it, and some lie between.", "The hybrid's gaps of these glasses can miss those of real films by about 2 eV either way. Silica's is 9.9 eV against a measured 8.9 (Afanas'ev and Stesmans, 2000), and MgO's barriers on GaN are 2.3 eV for holes and 0.1 for electrons, against a measured 1.2 and 2.8 (Supardan and colleagues, 2019)."], "quench_ps": 13.8, "partly_crystallised": false, "strongest_bragg_peak_of_the_cations": 0.324, "barriers_ev": {"electrons": 0.329, "holes": 2.292}, "r2scan_gap_at_one_k_point_ev": 2.393, "largest_force_left_ev_angstrom": 0.058, "structure_from_learned_potential": {"lattice_angstrom": [[9.228, 5.328, 0.0], [-9.228, 5.328, 0.0], [0.0, 0.0, 43.378]], "sites_fractional": [["Si", 0.0012, 0.5005, 0.63], ["Si", 0.1682, 0.8381, 0.6319], ["Si", 0.9934, 0.9949, 0.6333], ["Si", 0.1658, 0.3347, 0.6321], ["Si", 0.336, 0.6687, 0.6316], ["Si", 0.3378, 0.1695, 0.632], ["Si", 0.5001, 0.4996, 0.6319], ["Si", 0.6661, 0.8332, 0.6313], ["Si", 0.4983, 0.9978, 0.6332], ["Si", 0.6683, 0.3364, 0.6334], ["Si", 0.8383, 0.6639, 0.633], ["Si", 0.8374, 0.1689, 0.6327], ["C", 0.169, 0.6701, 0.6177], ["C", 0.3358, 0.0022, 0.6173], ["C", 0.1653, 0.1646, 0.6194], ["C", 0.3333, 0.5003, 0.6177], ["C", 0.5011, 0.8346, 0.617], ["C", 0.5019, 0.3343, 0.6171], ["C", 0.67, 0.6668, 0.6185], ["C", 0.8326, 0.0006, 0.6174], ["C", 0.6671, 0.1668, 0.6197], ["C", 0.8334, 0.4988, 0.6168], ["C", 0.9996, 0.8332, 0.6178], ["C", 0.0008, 0.3335, 0.6165], ["Si", 0.1672, 0.6676, 0.5739], ["Si", 0.334, 0.0005, 0.5739], ["Si", 0.1661, 0.1659, 0.5746], ["Si", 0.3331, 0.4999, 0.574], ["Si", 0.5002, 0.8339, 0.5737], ["Si", 0.5005, 0.3334, 0.5739], ["Si", 0.6676, 0.6666, 0.5743], ["Si", 0.8333, 0.0002, 0.5739], ["Si", 0.6666, 0.1667, 0.5748], ["Si", 0.8327, 0.4997, 0.5737], ["Si", 0.9996, 0.8332, 0.5741], ["Si", 0.9999, 0.333, 0.5735], ["C", 0.1667, 0.5, 0.5593], ["C", 0.3333, 0.8333, 0.5593], ["C", 0.1667, 1.0, 0.5593], ["C", 0.3333, 0.3333, 0.5593], ["C", 0.5, 0.6667, 0.5593], ["C", 0.5, 0.1667, 0.5593], ["C", 0.6667, 0.5, 0.5593], ["C", 0.8333, 0.8333, 0.5593], ["C", 0.6667, 1.0, 0.5593], ["C", 0.8333, 0.3333, 0.5593], ["C", 0.0, 0.6667, 0.5593], ["C", 0.0, 0.1667, 0.5593], ["Si", 0.1667, 0.5, 0.5157], ["Si", 0.3333, 0.8333, 0.5157], ["Si", 0.1667, 1.0, 0.5157], ["Si", 0.3333, 0.3333, 0.5157], ["Si", 0.5, 0.6667, 0.5157], ["Si", 0.5, 0.1667, 0.5157], ["Si", 0.6667, 0.5, 0.5157], ["Si", 0.8333, 0.8333, 0.5157], ["Si", 0.6667, 1.0, 0.5157], ["Si", 0.8333, 0.3333, 0.5157], ["Si", 0.0, 0.6667, 0.5157], ["Si", 0.0, 0.1667, 0.5157], ["C", 0.1667, 0.6667, 0.5011], ["C", 0.3333, 0.0, 0.5011], ["C", 0.1667, 0.1667, 0.5011], ["C", 0.3333, 0.5, 0.5011], ["C", 0.5, 0.8333, 0.5011], ["C", 0.5, 0.3333, 0.5011], ["C", 0.6667, 0.6667, 0.5011], ["C", 0.8333, 0.0, 0.5011], ["C", 0.6667, 0.1667, 0.5011], ["C", 0.8333, 0.5, 0.5011], ["C", 0.0, 0.8333, 0.5011], ["C", 0.0, 0.3333, 0.5011], ["Si", 0.1667, 0.6667, 0.4576], ["Si", 0.3333, 0.0, 0.4576], ["Si", 0.1667, 0.1667, 0.4576], ["Si", 0.3333, 0.5, 0.4576], ["Si", 0.5, 0.8333, 0.4576], ["Si", 0.5, 0.3333, 0.4576], ["Si", 0.6667, 0.6667, 0.4576], ["Si", 0.8333, 0.0, 0.4576], ["Si", 0.6667, 0.1667, 0.4576], ["Si", 0.8333, 0.5, 0.4576], ["Si", 0.0, 0.8333, 0.4576], ["Si", 0.0, 0.3333, 0.4576], ["C", 1.0, 0.5, 0.4432], ["C", 0.1667, 0.8333, 0.4432], ["C", 0.0, 0.0, 0.4432], ["C", 0.1667, 0.3333, 0.4432], ["C", 0.3333, 0.6667, 0.4432], ["C", 0.3333, 0.1667, 0.4432], ["C", 0.5, 0.5, 0.4432], ["C", 0.6667, 0.8333, 0.4432], ["C", 0.5, 1.0, 0.4432], ["C", 0.6667, 0.3333, 0.4432], ["C", 0.8333, 0.6667, 0.4432], ["C", 0.8333, 0.1667, 0.4432], ["Si", 1.0, 0.5, 0.3996], ["Si", 0.1667, 0.8333, 0.3996], ["Si", 0.0, 0.0, 0.3996], ["Si", 0.1667, 0.3333, 0.3996], ["Si", 0.3333, 0.6667, 0.3996], ["Si", 0.3333, 0.1667, 0.3996], ["Si", 0.5, 0.5, 0.3996], ["Si", 0.6667, 0.8333, 0.3996], ["Si", 0.5, 1.0, 0.3996], ["Si", 0.6667, 0.3333, 0.3996], ["Si", 0.8333, 0.6667, 0.3996], ["Si", 0.8333, 0.1667, 0.3996], ["C", 0.1667, 0.6667, 0.385], ["C", 0.3333, 0.0, 0.385], ["C", 0.1667, 0.1667, 0.385], ["C", 0.3333, 0.5, 0.385], ["C", 0.5, 0.8333, 0.385], ["C", 0.5, 0.3333, 0.385], ["C", 0.6667, 0.6667, 0.385], ["C", 0.8333, 0.0, 0.385], ["C", 0.6667, 0.1667, 0.385], ["C", 0.8333, 0.5, 0.385], ["C", 0.0, 0.8333, 0.385], ["C", 0.0, 0.3333, 0.385], ["H", 0.1667, 0.6667, 0.3604], ["H", 0.3333, 0.0, 0.3604], ["H", 0.1667, 0.1667, 0.3604], ["H", 0.3333, 0.5, 0.3604], ["H", 0.5, 0.8333, 0.3604], ["H", 0.5, 0.3333, 0.3604], ["H", 0.6667, 0.6667, 0.3604], ["H", 0.8333, 0.0, 0.3604], ["H", 0.6667, 0.1667, 0.3604], ["H", 0.8333, 0.5, 0.3604], ["H", 0.0, 0.8333, 0.3604], ["H", 0.0, 0.3333, 0.3604], ["Si", 0.9958, 0.5023, 0.0003], ["Si", 0.1633, 0.8364, 0.9984], ["Si", 0.9984, 0.0088, 0.999], ["Si", 0.163, 0.3353, 0.0025], ["Si", 0.3271, 0.6649, 0.9977], ["Si", 0.3248, 0.1689, 0.9981], ["Si", 0.5011, 0.5092, 0.9993], ["Si", 0.6664, 0.8406, 0.0012], ["Si", 0.4952, 0.0047, 0.9999], ["Si", 0.6656, 0.3379, 0.9987], ["Si", 0.8309, 0.6712, 0.0], ["Si", 0.8282, 0.1693, 0.0016], ["C", 0.1648, 0.6695, 0.0134], ["C", 0.3288, 0.0042, 0.014], ["C", 0.164, 0.1687, 0.0153], ["C", 0.3325, 0.504, 0.0142], ["C", 0.495, 0.8347, 0.0129], ["C", 0.4962, 0.3365, 0.0119], ["C", 0.6663, 0.6729, 0.0148], ["C", 0.8322, 0.0042, 0.0152], ["C", 0.6621, 0.1706, 0.0146], ["C", 0.83, 0.5039, 0.0147], ["C", 0.9977, 0.8388, 0.013], ["C", 0.996, 0.3363, 0.0151], ["Si", 0.1668, 0.6675, 0.0574], ["Si", 0.3324, 0.001, 0.0576], ["Si", 0.1665, 0.1663, 0.0583], ["Si", 0.3337, 0.5013, 0.0579], ["Si", 0.4985, 0.8331, 0.0575], ["Si", 0.4991, 0.3335, 0.057], ["Si", 0.6668, 0.6676, 0.0582], ["Si", 0.8336, 0.0005, 0.0584], ["Si", 0.6657, 0.1676, 0.058], ["Si", 0.8327, 0.5006, 0.058], ["Si", 0.9998, 0.8345, 0.0573], ["Si", 0.9991, 0.3339, 0.0584], ["C", 0.1667, 0.5, 0.0724], ["C", 0.3333, 0.8333, 0.0724], ["C", 0.1667, 1.0, 0.0724], ["C", 0.3333, 0.3333, 0.0724], ["C", 0.5, 0.6667, 0.0724], ["C", 0.5, 0.1667, 0.0724], ["C", 0.6667, 0.5, 0.0724], ["C", 0.8333, 0.8333, 0.0724], ["C", 0.6667, 1.0, 0.0724], ["C", 0.8333, 0.3333, 0.0724], ["C", 0.0, 0.6667, 0.0724], ["C", 0.0, 0.1667, 0.0724], ["Si", 0.1667, 0.5, 0.1161], ["Si", 0.3333, 0.8333, 0.1161], ["Si", 0.1667, 1.0, 0.1161], ["Si", 0.3333, 0.3333, 0.1161], ["Si", 0.5, 0.6667, 0.1161], ["Si", 0.5, 0.1667, 0.1161], ["Si", 0.6667, 0.5, 0.1161], ["Si", 0.8333, 0.8333, 0.1161], ["Si", 0.6667, 1.0, 0.1161], ["Si", 0.8333, 0.3333, 0.1161], ["Si", 0.0, 0.6667, 0.1161], ["Si", 0.0, 0.1667, 0.1161], ["C", 0.1667, 0.6667, 0.1306], ["C", 0.3333, 0.0, 0.1306], ["C", 0.1667, 0.1667, 0.1306], ["C", 0.3333, 0.5, 0.1306], ["C", 0.5, 0.8333, 0.1306], ["C", 0.5, 0.3333, 0.1306], ["C", 0.6667, 0.6667, 0.1306], ["C", 0.8333, 0.0, 0.1306], ["C", 0.6667, 0.1667, 0.1306], ["C", 0.8333, 0.5, 0.1306], ["C", 0.0, 0.8333, 0.1306], ["C", 0.0, 0.3333, 0.1306], ["Si", 0.1667, 0.6667, 0.1741], ["Si", 0.3333, 0.0, 0.1741], ["Si", 0.1667, 0.1667, 0.1741], ["Si", 0.3333, 0.5, 0.1741], ["Si", 0.5, 0.8333, 0.1741], ["Si", 0.5, 0.3333, 0.1741], ["Si", 0.6667, 0.6667, 0.1741], ["Si", 0.8333, 0.0, 0.1741], ["Si", 0.6667, 0.1667, 0.1741], ["Si", 0.8333, 0.5, 0.1741], ["Si", 0.0, 0.8333, 0.1741], ["Si", 0.0, 0.3333, 0.1741], ["C", 1.0, 0.5, 0.1885], ["C", 0.1667, 0.8333, 0.1885], ["C", 0.0, 0.0, 0.1885], ["C", 0.1667, 0.3333, 0.1885], ["C", 0.3333, 0.6667, 0.1885], ["C", 0.3333, 0.1667, 0.1885], ["C", 0.5, 0.5, 0.1885], ["C", 0.6667, 0.8333, 0.1885], ["C", 0.5, 1.0, 0.1885], ["C", 0.6667, 0.3333, 0.1885], ["C", 0.8333, 0.6667, 0.1885], ["C", 0.8333, 0.1667, 0.1885], ["Si", 1.0, 0.5, 0.2322], ["Si", 0.1667, 0.8333, 0.2322], ["Si", 0.0, 0.0, 0.2322], ["Si", 0.1667, 0.3333, 0.2322], ["Si", 0.3333, 0.6667, 0.2322], ["Si", 0.3333, 0.1667, 0.2322], ["Si", 0.5, 0.5, 0.2322], ["Si", 0.6667, 0.8333, 0.2322], ["Si", 0.5, 1.0, 0.2322], ["Si", 0.6667, 0.3333, 0.2322], ["Si", 0.8333, 0.6667, 0.2322], ["Si", 0.8333, 0.1667, 0.2322], ["C", 0.1667, 0.6667, 0.2467], ["C", 0.3333, 0.0, 0.2467], ["C", 0.1667, 0.1667, 0.2467], ["C", 0.3333, 0.5, 0.2467], ["C", 0.5, 0.8333, 0.2467], ["C", 0.5, 0.3333, 0.2467], ["C", 0.6667, 0.6667, 0.2467], ["C", 0.8333, 0.0, 0.2467], ["C", 0.6667, 0.1667, 0.2467], ["C", 0.8333, 0.5, 0.2467], ["C", 0.0, 0.8333, 0.2467], ["C", 0.0, 0.3333, 0.2467], ["H", 0.1667, 0.6667, 0.2714], ["H", 0.3333, 0.0, 0.2714], ["H", 0.1667, 0.1667, 0.2714], ["H", 0.3333, 0.5, 0.2714], ["H", 0.5, 0.8333, 0.2714], ["H", 0.5, 0.3333, 0.2714], ["H", 0.6667, 0.6667, 0.2714], ["H", 0.8333, 0.0, 0.2714], ["H", 0.6667, 0.1667, 0.2714], ["H", 0.8333, 0.5, 0.2714], ["H", 0.0, 0.8333, 0.2714], ["H", 0.0, 0.3333, 0.2714], ["O", 0.2748, 0.6026, 0.867], ["O", 0.7289, 0.4321, 0.8298], ["Ta", 0.9609, 0.1943, 0.8124], ["O", 0.8096, 0.1539, 0.9645], ["Ta", 0.3108, 0.5492, 0.8266], ["O", 0.9608, 0.9729, 0.671], ["O", 0.4855, 0.0099, 0.9624], ["O", 0.8436, 0.6029, 0.7817], ["O", 0.4446, 0.1307, 0.9012], ["O", 0.9398, 0.3877, 0.7189], ["O", 0.9678, 0.1798, 0.9145], ["O", 0.3027, 0.6558, 0.7924], ["O", 0.5706, 0.4424, 0.7855], ["O", 0.6716, 0.3521, 0.6711], ["O", 0.8206, 0.6652, 0.9616], ["Ta", 0.2127, 0.7043, 0.7563], ["O", 0.3531, 0.9053, 0.7252], ["Ta", 0.5964, 0.8822, 0.8073], ["O", 0.8587, 0.6527, 0.6706], ["Hf", 0.2722, 0.0095, 0.7013], ["O", 0.9129, 0.0957, 0.7233], ["O", 0.5088, 0.7015, 0.8306], ["O", 0.2509, 0.3958, 0.9129], ["O", 0.3528, 0.6836, 0.6692], ["O", 0.0018, 0.0368, 0.9612], ["O", 0.1457, 0.977, 0.8341], ["O", 0.7383, 0.4854, 0.7243], ["O", 0.4814, 0.9801, 0.6715], ["O", 0.0524, 0.537, 0.7724], ["Ta", 0.9108, 0.5484, 0.7009], ["O", 0.4982, 0.683, 0.9099], ["O", 0.1983, 0.8517, 0.78], ["O", 0.1361, 0.0728, 0.8992], ["O", 0.4739, 0.1543, 0.8365], ["O", 0.6795, 0.3513, 0.9608], ["Hf", 0.5373, 0.3878, 0.7012], ["O", 0.3368, 0.1669, 0.79], ["O", 0.6549, 0.0439, 0.9057], ["O", 0.4966, 0.4917, 0.6691], ["Ta", 0.0178, 0.9501, 0.8646], ["Ta", 0.7876, 0.0344, 0.9299], ["O", 0.1044, 0.3912, 0.8248], ["O", 0.3343, 0.6686, 0.7301], ["Ta", 0.3214, 0.9917, 0.809], ["O", 0.1584, 0.3259, 0.9656], ["Ta", 0.4527, 0.8221, 0.7012], ["O", 0.6435, 0.7458, 0.7799], ["O", 0.6215, 0.9769, 0.8447], ["O", 0.6603, 0.8358, 0.6693], ["O", 0.1764, 0.3082, 0.7302], ["Ta", 0.5019, 0.3458, 0.8218], ["O", 0.1732, 0.8613, 0.6693], ["Hf", 0.4954, 0.0163, 0.874], ["O", 0.9834, 0.4997, 0.963], ["O", 0.0186, 0.6119, 0.8395], ["O", 0.1289, 0.0137, 0.7319], ["O", 0.3546, 0.176, 0.6702], ["O", 0.0003, 0.4998, 0.6674], ["O", 0.5565, 0.4596, 0.8602], ["O", 0.5236, 0.5459, 0.9622], ["O", 0.3908, 0.2184, 0.728], ["O", 0.0669, 0.8097, 0.888], ["Ta", 0.9133, 0.4981, 0.8034], ["O", 0.813, 0.779, 0.7279], ["O", 0.6787, 0.8532, 0.9627], ["Ta", 0.1591, 0.7155, 0.8731], ["O", 0.31, 0.8709, 0.846], ["O", 0.7088, 0.5808, 0.9093], ["O", 0.7889, 0.0236, 0.7969], ["O", 0.7991, 0.8719, 0.9123], ["O", 0.1519, 0.3364, 0.6697], ["Ta", 0.2196, 0.186, 0.7529], ["O", 0.8478, 0.757, 0.8556], ["Ta", 0.7595, 0.5549, 0.8658], ["O", 0.1165, 0.5937, 0.9092], ["O", 0.6295, 0.8962, 0.7217], ["O", 0.5304, 0.5301, 0.7315], ["O", 0.9627, 0.0849, 0.848], ["O", 0.315, 0.6436, 0.9594], ["Ta", 0.652, 0.6929, 0.9324], ["O", 0.0662, 0.6846, 0.7241], ["O", 0.2992, 0.1573, 0.9592], ["O", 0.3416, 0.8467, 0.9026], ["Ta", 0.2913, 0.5857, 0.9167], ["O", 0.352, 0.3955, 0.8231], ["O", 0.8515, 0.2969, 0.8026], ["Hf", 0.3345, 0.9961, 0.9349], ["O", 0.0855, 0.1758, 0.7851], ["Ta", 0.1389, 0.1983, 0.9321], ["O", 0.1683, 0.8445, 0.9611], ["Ta", 0.0105, 0.2773, 0.7021], ["O", 0.8588, 0.1752, 0.6704], ["O", 0.4725, 0.9543, 0.7931], ["Ta", 0.8089, 0.9157, 0.7031], ["O", 0.8377, 0.4644, 0.8906], ["Ta", 0.6847, 0.6211, 0.7589], ["Hf", 0.8358, 0.5035, 0.9363]]}, "structure_after_r2scan": {"lattice_angstrom": [[9.228, 5.328, 0.0], [-9.228, 5.328, 0.0], [0.0, 0.0, 43.378]], "sites_fractional": [["Si", 0.0025, 0.4989, 0.6292], ["Si", 0.1687, 0.8355, 0.6317], ["Si", 0.9936, 0.9917, 0.6329], ["Si", 0.167, 0.3326, 0.6318], ["Si", 0.3361, 0.6658, 0.631], ["Si", 0.3388, 0.1675, 0.6319], ["Si", 0.5015, 0.4975, 0.6322], ["Si", 0.6664, 0.8313, 0.6315], ["Si", 0.4986, 0.9954, 0.6333], ["Si", 0.6694, 0.3335, 0.6326], ["Si", 0.8401, 0.6614, 0.6332], ["Si", 0.8389, 0.1669, 0.6326], ["C", 0.1699, 0.6684, 0.6173], ["C", 0.3364, 0.0002, 0.6174], ["C", 0.1658, 0.1625, 0.6195], ["C", 0.3346, 0.4981, 0.6176], ["C", 0.5018, 0.8328, 0.6171], ["C", 0.5026, 0.3328, 0.617], ["C", 0.6711, 0.6654, 0.619], ["C", 0.8328, 0.9983, 0.6175], ["C", 0.6679, 0.164, 0.6198], ["C", 0.8344, 0.4969, 0.6165], ["C", 0.0004, 0.8309, 0.6176], ["C", 0.0018, 0.3317, 0.6164], ["Si", 0.1675, 0.6675, 0.5737], ["Si", 0.3342, 0.0001, 0.5739], ["Si", 0.1662, 0.1654, 0.5746], ["Si", 0.3334, 0.4994, 0.5739], ["Si", 0.5004, 0.8338, 0.5737], ["Si", 0.5006, 0.3332, 0.5738], ["Si", 0.6679, 0.6664, 0.5745], ["Si", 0.8331, 0.9997, 0.5739], ["Si", 0.6666, 0.1659, 0.5747], ["Si", 0.8329, 0.4995, 0.5735], ["Si", 0.9997, 0.8327, 0.574], ["Si", 1.0, 0.3326, 0.5734], ["C", 0.1667, 0.5, 0.5593], ["C", 0.3333, 0.8333, 0.5593], ["C", 0.1667, 1.0, 0.5593], ["C", 0.3333, 0.3333, 0.5593], ["C", 0.5, 0.6667, 0.5593], ["C", 0.5, 0.1667, 0.5593], ["C", 0.6667, 0.5, 0.5593], ["C", 0.8333, 0.8333, 0.5593], ["C", 0.6667, 1.0, 0.5593], ["C", 0.8333, 0.3333, 0.5593], ["C", 0.0, 0.6667, 0.5593], ["C", 0.0, 0.1667, 0.5593], ["Si", 0.1667, 0.5, 0.5157], ["Si", 0.3333, 0.8333, 0.5157], ["Si", 0.1667, 1.0, 0.5157], ["Si", 0.3333, 0.3333, 0.5157], ["Si", 0.5, 0.6667, 0.5157], ["Si", 0.5, 0.1667, 0.5157], ["Si", 0.6667, 0.5, 0.5157], ["Si", 0.8333, 0.8333, 0.5157], ["Si", 0.6667, 1.0, 0.5157], ["Si", 0.8333, 0.3333, 0.5157], ["Si", 0.0, 0.6667, 0.5157], ["Si", 0.0, 0.1667, 0.5157], ["C", 0.1667, 0.6667, 0.5011], ["C", 0.3333, 0.0, 0.5011], ["C", 0.1667, 0.1667, 0.5011], ["C", 0.3333, 0.5, 0.5011], ["C", 0.5, 0.8333, 0.5011], ["C", 0.5, 0.3333, 0.5011], ["C", 0.6667, 0.6667, 0.5011], ["C", 0.8333, 0.0, 0.5011], ["C", 0.6667, 0.1667, 0.5011], ["C", 0.8333, 0.5, 0.5011], ["C", 0.0, 0.8333, 0.5011], ["C", 0.0, 0.3333, 0.5011], ["Si", 0.1667, 0.6667, 0.4576], ["Si", 0.3333, 0.0, 0.4576], ["Si", 0.1667, 0.1667, 0.4576], ["Si", 0.3333, 0.5, 0.4576], ["Si", 0.5, 0.8333, 0.4576], ["Si", 0.5, 0.3333, 0.4576], ["Si", 0.6667, 0.6667, 0.4576], ["Si", 0.8333, 0.0, 0.4576], ["Si", 0.6667, 0.1667, 0.4576], ["Si", 0.8333, 0.5, 0.4576], ["Si", 0.0, 0.8333, 0.4576], ["Si", 0.0, 0.3333, 0.4576], ["C", 1.0, 0.5, 0.4432], ["C", 0.1667, 0.8333, 0.4432], ["C", 0.0, 0.0, 0.4432], ["C", 0.1667, 0.3333, 0.4432], ["C", 0.3333, 0.6667, 0.4432], ["C", 0.3333, 0.1667, 0.4432], ["C", 0.5, 0.5, 0.4432], ["C", 0.6667, 0.8333, 0.4432], ["C", 0.5, 1.0, 0.4432], ["C", 0.6667, 0.3333, 0.4432], ["C", 0.8333, 0.6667, 0.4432], ["C", 0.8333, 0.1667, 0.4432], ["Si", 1.0, 0.5, 0.3996], ["Si", 0.1667, 0.8333, 0.3996], ["Si", 0.0, 0.0, 0.3996], ["Si", 0.1667, 0.3333, 0.3996], ["Si", 0.3333, 0.6667, 0.3996], ["Si", 0.3333, 0.1667, 0.3996], ["Si", 0.5, 0.5, 0.3996], ["Si", 0.6667, 0.8333, 0.3996], ["Si", 0.5, 1.0, 0.3996], ["Si", 0.6667, 0.3333, 0.3996], ["Si", 0.8333, 0.6667, 0.3996], ["Si", 0.8333, 0.1667, 0.3996], ["C", 0.1667, 0.6667, 0.385], ["C", 0.3333, 0.0, 0.385], ["C", 0.1667, 0.1667, 0.385], ["C", 0.3333, 0.5, 0.385], ["C", 0.5, 0.8333, 0.385], ["C", 0.5, 0.3333, 0.385], ["C", 0.6667, 0.6667, 0.385], ["C", 0.8333, 0.0, 0.385], ["C", 0.6667, 0.1667, 0.385], ["C", 0.8333, 0.5, 0.385], ["C", 0.0, 0.8333, 0.385], ["C", 0.0, 0.3333, 0.385], ["H", 0.1667, 0.6667, 0.3604], ["H", 0.3333, 0.0, 0.3604], ["H", 0.1667, 0.1667, 0.3604], ["H", 0.3333, 0.5, 0.3604], ["H", 0.5, 0.8333, 0.3604], ["H", 0.5, 0.3333, 0.3604], ["H", 0.6667, 0.6667, 0.3604], ["H", 0.8333, 0.0, 0.3604], ["H", 0.6667, 0.1667, 0.3604], ["H", 0.8333, 0.5, 0.3604], ["H", 0.0, 0.8333, 0.3604], ["H", 0.0, 0.3333, 0.3604], ["Si", 0.9982, 0.5003, 0.0006], ["Si", 0.1635, 0.8333, 0.9985], ["Si", 0.9995, 0.0065, 0.9993], ["Si", 0.1646, 0.3333, 0.0024], ["Si", 0.3301, 0.6633, 0.9987], ["Si", 0.3267, 0.1649, 0.9983], ["Si", 0.5023, 0.5063, 0.9994], ["Si", 0.6683, 0.8376, 0.0012], ["Si", 0.4917, 0.0003, 0.9978], ["Si", 0.6653, 0.3332, 0.9991], ["Si", 0.8319, 0.6673, 0.0006], ["Si", 0.8293, 0.1664, 0.0012], ["C", 0.1663, 0.6675, 0.0135], ["C", 0.3287, 0.0009, 0.0139], ["C", 0.1657, 0.167, 0.0152], ["C", 0.3337, 0.5013, 0.0144], ["C", 0.4972, 0.8338, 0.0124], ["C", 0.497, 0.3339, 0.012], ["C", 0.6672, 0.67, 0.015], ["C", 0.833, 0.0021, 0.0153], ["C", 0.6613, 0.1656, 0.0137], ["C", 0.8311, 0.5004, 0.0148], ["C", 0.9981, 0.8361, 0.0131], ["C", 0.9973, 0.3338, 0.0149], ["Si", 0.167, 0.6671, 0.0575], ["Si", 0.3324, 0.0004, 0.0574], ["Si", 0.1667, 0.1659, 0.0582], ["Si", 0.3338, 0.5006, 0.058], ["Si", 0.499, 0.8334, 0.0572], ["Si", 0.499, 0.3329, 0.0571], ["Si", 0.6669, 0.6672, 0.0583], ["Si", 0.8336, 0.0002, 0.0584], ["Si", 0.6651, 0.1662, 0.0576], ["Si", 0.8328, 0.4999, 0.0581], ["Si", 0.9998, 0.8342, 0.0574], ["Si", 0.9992, 0.3333, 0.0583], ["C", 0.1667, 0.5, 0.0724], ["C", 0.3333, 0.8333, 0.0724], ["C", 0.1667, 1.0, 0.0724], ["C", 0.3333, 0.3333, 0.0724], ["C", 0.5, 0.6667, 0.0724], ["C", 0.5, 0.1667, 0.0724], ["C", 0.6667, 0.5, 0.0724], ["C", 0.8333, 0.8333, 0.0724], ["C", 0.6667, 1.0, 0.0724], ["C", 0.8333, 0.3333, 0.0724], ["C", 0.0, 0.6667, 0.0724], ["C", 0.0, 0.1667, 0.0724], ["Si", 0.1667, 0.5, 0.1161], ["Si", 0.3333, 0.8333, 0.1161], ["Si", 0.1667, 1.0, 0.1161], ["Si", 0.3333, 0.3333, 0.1161], ["Si", 0.5, 0.6667, 0.1161], ["Si", 0.5, 0.1667, 0.1161], ["Si", 0.6667, 0.5, 0.1161], ["Si", 0.8333, 0.8333, 0.1161], ["Si", 0.6667, 1.0, 0.1161], ["Si", 0.8333, 0.3333, 0.1161], ["Si", 0.0, 0.6667, 0.1161], ["Si", 0.0, 0.1667, 0.1161], ["C", 0.1667, 0.6667, 0.1306], ["C", 0.3333, 0.0, 0.1306], ["C", 0.1667, 0.1667, 0.1306], ["C", 0.3333, 0.5, 0.1306], ["C", 0.5, 0.8333, 0.1306], ["C", 0.5, 0.3333, 0.1306], ["C", 0.6667, 0.6667, 0.1306], ["C", 0.8333, 0.0, 0.1306], ["C", 0.6667, 0.1667, 0.1306], ["C", 0.8333, 0.5, 0.1306], ["C", 0.0, 0.8333, 0.1306], ["C", 0.0, 0.3333, 0.1306], ["Si", 0.1667, 0.6667, 0.1741], ["Si", 0.3333, 0.0, 0.1741], ["Si", 0.1667, 0.1667, 0.1741], ["Si", 0.3333, 0.5, 0.1741], ["Si", 0.5, 0.8333, 0.1741], ["Si", 0.5, 0.3333, 0.1741], ["Si", 0.6667, 0.6667, 0.1741], ["Si", 0.8333, 0.0, 0.1741], ["Si", 0.6667, 0.1667, 0.1741], ["Si", 0.8333, 0.5, 0.1741], ["Si", 0.0, 0.8333, 0.1741], ["Si", 0.0, 0.3333, 0.1741], ["C", 1.0, 0.5, 0.1885], ["C", 0.1667, 0.8333, 0.1885], ["C", 0.0, 0.0, 0.1885], ["C", 0.1667, 0.3333, 0.1885], ["C", 0.3333, 0.6667, 0.1885], ["C", 0.3333, 0.1667, 0.1885], ["C", 0.5, 0.5, 0.1885], ["C", 0.6667, 0.8333, 0.1885], ["C", 0.5, 1.0, 0.1885], ["C", 0.6667, 0.3333, 0.1885], ["C", 0.8333, 0.6667, 0.1885], ["C", 0.8333, 0.1667, 0.1885], ["Si", 1.0, 0.5, 0.2322], ["Si", 0.1667, 0.8333, 0.2322], ["Si", 0.0, 0.0, 0.2322], ["Si", 0.1667, 0.3333, 0.2322], ["Si", 0.3333, 0.6667, 0.2322], ["Si", 0.3333, 0.1667, 0.2322], ["Si", 0.5, 0.5, 0.2322], ["Si", 0.6667, 0.8333, 0.2322], ["Si", 0.5, 1.0, 0.2322], ["Si", 0.6667, 0.3333, 0.2322], ["Si", 0.8333, 0.6667, 0.2322], ["Si", 0.8333, 0.1667, 0.2322], ["C", 0.1667, 0.6667, 0.2467], ["C", 0.3333, 0.0, 0.2467], ["C", 0.1667, 0.1667, 0.2467], ["C", 0.3333, 0.5, 0.2467], ["C", 0.5, 0.8333, 0.2467], ["C", 0.5, 0.3333, 0.2467], ["C", 0.6667, 0.6667, 0.2467], ["C", 0.8333, 0.0, 0.2467], ["C", 0.6667, 0.1667, 0.2467], ["C", 0.8333, 0.5, 0.2467], ["C", 0.0, 0.8333, 0.2467], ["C", 0.0, 0.3333, 0.2467], ["H", 0.1667, 0.6667, 0.2714], ["H", 0.3333, 0.0, 0.2714], ["H", 0.1667, 0.1667, 0.2714], ["H", 0.3333, 0.5, 0.2714], ["H", 0.5, 0.8333, 0.2714], ["H", 0.5, 0.3333, 0.2714], ["H", 0.6667, 0.6667, 0.2714], ["H", 0.8333, 0.0, 0.2714], ["H", 0.6667, 0.1667, 0.2714], ["H", 0.8333, 0.5, 0.2714], ["H", 0.0, 0.8333, 0.2714], ["H", 0.0, 0.3333, 0.2714], ["O", 0.2955, 0.5868, 0.8656], ["O", 0.7534, 0.4209, 0.8305], ["Ta", 0.9881, 0.1763, 0.8135], ["O", 0.8204, 0.1525, 0.9638], ["Ta", 0.3346, 0.532, 0.8255], ["O", 0.9588, 0.9641, 0.6705], ["O", 0.4661, 0.9981, 0.9607], ["O", 0.8644, 0.5781, 0.781], ["O", 0.4543, 0.0981, 0.8988], ["O", 0.9545, 0.381, 0.7176], ["O", 0.9942, 0.1724, 0.9132], ["O", 0.3244, 0.632, 0.7905], ["O", 0.5938, 0.4173, 0.7844], ["O", 0.6747, 0.3461, 0.6703], ["O", 0.8215, 0.6554, 0.962], ["Ta", 0.2305, 0.6863, 0.7557], ["O", 0.3677, 0.8876, 0.7254], ["Ta", 0.6267, 0.8688, 0.8079], ["O", 0.8625, 0.6489, 0.6709], ["Hf", 0.299, 0.0005, 0.6995], ["O", 0.9155, 0.0782, 0.7234], ["O", 0.5295, 0.6862, 0.8303], ["O", 0.2825, 0.3942, 0.9136], ["O", 0.3519, 0.6778, 0.6684], ["O", 0.0036, 0.0352, 0.9614], ["O", 0.1805, 0.9644, 0.8366], ["O", 0.7499, 0.4729, 0.7235], ["O", 0.479, 0.9755, 0.6722], ["O", 0.0725, 0.5169, 0.7721], ["Ta", 0.9246, 0.5466, 0.7006], ["O", 0.5203, 0.679, 0.909], ["O", 0.2248, 0.8312, 0.7815], ["O", 0.1691, 0.0624, 0.9033], ["O", 0.5036, 0.1397, 0.8354], ["O", 0.6771, 0.3416, 0.9611], ["Hf", 0.546, 0.3821, 0.7005], ["O", 0.358, 0.1421, 0.7891], ["O", 0.6826, 0.0266, 0.9071], ["O", 0.5015, 0.489, 0.6695], ["Ta", 0.0549, 0.9403, 0.8673], ["Ta", 0.8215, 0.029, 0.932], ["O", 0.1243, 0.3779, 0.8239], ["O", 0.3483, 0.6501, 0.7282], ["Ta", 0.3524, 0.9769, 0.8095], ["O", 0.1657, 0.3262, 0.9652], ["Ta", 0.4657, 0.8076, 0.7005], ["O", 0.6765, 0.7283, 0.7821], ["O", 0.6525, 0.9629, 0.8451], ["O", 0.6566, 0.8329, 0.67], ["O", 0.1838, 0.2809, 0.7289], ["Ta", 0.5252, 0.3273, 0.8212], ["O", 0.1747, 0.855, 0.6693], ["Hf", 0.5218, 0.9854, 0.8769], ["O", 0.9884, 0.4986, 0.9631], ["O", 0.0436, 0.5981, 0.8393], ["O", 0.1515, 0.9974, 0.7313], ["O", 0.3591, 0.1721, 0.6699], ["O", 0.0065, 0.5014, 0.6665], ["O", 0.5733, 0.4447, 0.8589], ["O", 0.526, 0.5399, 0.9621], ["O", 0.4117, 0.2069, 0.7275], ["O", 0.1246, 0.8156, 0.8915], ["Ta", 0.9357, 0.4751, 0.8037], ["O", 0.8294, 0.764, 0.728], ["O", 0.6895, 0.8471, 0.9628], ["Ta", 0.1842, 0.6948, 0.8715], ["O", 0.3394, 0.8505, 0.8463], ["O", 0.7142, 0.5658, 0.9091], ["O", 0.8193, 0.0085, 0.7969], ["O", 0.8234, 0.8594, 0.9144], ["O", 0.1557, 0.3333, 0.6696], ["Ta", 0.2403, 0.1694, 0.7519], ["O", 0.8872, 0.7471, 0.8592], ["Ta", 0.7754, 0.5405, 0.8664], ["O", 0.1355, 0.5716, 0.9076], ["O", 0.6375, 0.8731, 0.7238], ["O", 0.5459, 0.5181, 0.7333], ["O", 0.9985, 0.0715, 0.8493], ["O", 0.3245, 0.6415, 0.9603], ["Ta", 0.6682, 0.6852, 0.9332], ["O", 0.0818, 0.6726, 0.7249], ["O", 0.3016, 0.1523, 0.9591], ["O", 0.3661, 0.8155, 0.9043], ["Ta", 0.3162, 0.5878, 0.9186], ["O", 0.3733, 0.3772, 0.8205], ["O", 0.8709, 0.2752, 0.8032], ["Hf", 0.3111, 0.9704, 0.9301], ["O", 0.1108, 0.16, 0.7858], ["Ta", 0.1686, 0.2066, 0.9328], ["O", 0.1623, 0.8347, 0.9611], ["Ta", 0.0161, 0.2618, 0.7019], ["O", 0.8636, 0.1725, 0.6703], ["O", 0.5022, 0.938, 0.7933], ["Ta", 0.8141, 0.8982, 0.7041], ["O", 0.853, 0.4544, 0.8919], ["Ta", 0.7084, 0.6022, 0.7593], ["Hf", 0.835, 0.4902, 0.9374]]}, "definitions": "The barrier for holes is the channel's valence edge less the insulator's, and that for electrons is the insulator's conduction edge less the channel's. By our own rule, the glass's valence edge passes over one filled level for every 20 anions, which in oxides usually puts it 0.2 to 0.7 eV under the highest, and with nitrogen can put it further. Its conduction edge passes over up to as many empty levels that are spread over fewer than ten atoms.", "run_times": ["r²SCAN and HSE06 on the channel's crystal (8 atoms): 8 s on 16 vCPUs (Intel Xeon).", "melt, quench and vibrations of the glass with PET-MAD, 6 runs (102 atoms): 1,448 to 2,273 s each on 4 vCPUs (AMD EPYC).", "r²SCAN relaxation of the glass in the DFT code, 6 runs (102 atoms): 154 to 651 s each on 16 vCPUs (AMD EPYC, Intel Xeon).", "levels of the glass in the DFT code, once with HSE06 and twice with dielectric-dependent PBE0, 6 runs (102 atoms): 283 to 591 s each on 16 vCPUs (AMD EPYC, Intel Xeon).", "melt and quench of the insulator on the channel with PET-MAD, 10 runs (265 atoms): 803 to 2,076 s each on 16 vCPUs (AMD EPYC, Intel Xeon).", "r²SCAN relaxation of the stack in the DFT code, 10 runs (361 atoms): 167 to 781 s each on 16 vCPUs (AMD EPYC, Intel Xeon)."]}